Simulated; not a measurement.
{"material": "amorphous In₅₀Ga₂₈Zr₂₂ oxide", "family": "amorphous oxide semiconductors", "design": {"base": "In", "second": "Ga", "second_percent": 28, "third": "Zr", "third_percent": 22, "fourth": null, "fourth_percent": 0}, "nominal_atomic_percent": {"Ga": 10.73, "In": 19.16, "O": 61.69, "Zr": 8.43}, "method": "One cell of this glass, which learned potentials quenched from the melt and DFT then relaxed. One cell's values scatter about the glass's. Springs kept the hot anions from pairing. So fast a quench leaves more disorder than a real glass has, and the composition may really crystallise or unmix. VASP then calculated the cells in r²SCAN+rVV10 at one k-point, without spin. A cell counts as relaxed if no force is over 0.15 eV/Å. A learned potential proposes how the ions follow a strain or a field, and directions in which it slides are pinned. That can leave one cell's modulus a fifth too high. The moduli are Voigt's averages, an upper bound. Neighbours are counted within 1.32 times the cation's usual distance to its three nearest anions, and their means are over the cations. The mean bond length averages each kind of bond's median. The formation energy is from the elements' crystals and molecules, whose runs had their own cutoff and k-meshes, with no correction. The electrons' responses are plain r²SCAN's. The spectrum is of independent electrons on a finer mesh, with the empty bands raised by HSE06's shift. Tauc's line is fitted where α is 30,000 to 200,000 per cm, and no gap is given where it ends well below the cells' lowest transitions. The index is at 633 nm, from ε∞ in a finite field, with that spectrum's dispersion.", "check_against_measurements": {"summary": "Against measurements on dense films and bulk glasses of oxides and oxynitrides, this method's mean error, and its root-mean-square error in a change, were: density 1% low and 5% (45 cases); Young's modulus 18% low and 21% (29 cases); index 1% high and 3% (34 cases); dielectric constant κ 3% low and 37% (76 cases); Tauc gap 13% low and 23% (31 cases, and 1 with no value). Over amorphous materials of all sorts, they were 1% high and 2% for 50 bond lengths, and 1% high and 13% for 53 coordination numbers. No formation energy or thermal conductivity was compared.", "properties": {"density": {"bar": "met", "least_change_taken_as_resolved": "12%"}, "Young's modulus": {"bar": "missed, with an error in a change of 21% (23% among films), against a bar of 11% and 64% for predicting no change", "least_change_taken_as_resolved": "26%"}, "refractive index": {"bar": "missed, with an error in a change of 4.1% among films, against a bar of 3.5% and 19% for predicting no change", "least_change_taken_as_resolved": "7%"}, "dielectric constant κ": {"bar": "missed, with an error in a change of 37% (45% among films), against a bar of 15% and 90% for predicting no change", "least_change_taken_as_resolved": "57%"}, "mean bond length": {"bar": "missed, with an error in a change of 2.7% among films, against a bar of 2% and 22% for predicting no change", "least_change_taken_as_resolved": "4%"}, "mean coordination number": {"bar": "missed, with an error in a change of 13% (15% among films), against a bar of 10% and 69% for predicting no change", "least_change_taken_as_resolved": "17%"}}}, "atoms_in_the_cell": {"Ga": 10, "In": 20, "O": 61, "Zr": 8}, "density_g_per_cm3": 6.198, "youngs_modulus_gpa": 112.766, "mean_coordination": 5.474, "mean_bond_length_angstrom": 2.104, "formation_energy_ev_per_atom": -2.272, "static_dielectric_constant": 16.792, "refractive_index": 2.079, "bulk_modulus_gpa": 112.886, "shear_modulus_gpa": 42.282, "electronic_dielectric_constant": 4.145, "hse06_gap_between_levels_at_gamma_ev": 3.144, "failures": [], "structure_from_the_learned_potential": {"cubic_cell_side_angstrom": 10.811, "positions_angstrom": {"Ga": [[7.016, 5.818, 8.204], [10.647, 1.174, 7.769], [10.7, 9.998, 5.163], [7.067, 2.631, 10.68], [4.852, 10.002, 2.651], [1.349, 3.571, 3.717], [1.643, 10.401, 1.621], [1.424, 6.429, 8.728], [4.888, 4.108, 4.898], [8.169, 10.588, 9.564]], "In": [[10.199, 2.154, 1.134], [1.988, 2.67, 10.235], [9.294, 2.17, 4.383], [9.612, 7.813, 7.6], [8.104, 5.807, 5.405], [2.562, 1.652, 5.622], [4.407, 5.024, 10.198], [7.06, 6.991, 0.91], [1.642, 5.624, 1.259], [8.231, 10.724, 1.968], [3.07, 9.037, 4.728], [3.558, 8.051, 0.168], [0.224, 4.166, 7.137], [7.899, 9.254, 4.843], [9.782, 7.52, 2.361], [4.097, 6.559, 6.723], [2.192, 9.806, 8.399], [1.153, 6.455, 5.103], [7.401, 4.133, 2.553], [5.894, 0.984, 4.815]], "O": [[3.315, 0.719, 7.6], [5.2, 5.991, 8.414], [2.761, 2.32, 3.525], [3.284, 3.859, 8.937], [8.452, 4.148, 4.3], [7.738, 7.081, 7.06], [9.422, 9.433, 6.352], [2.085, 5.923, 7.103], [6.451, 6.04, 2.76], [3.507, 8.701, 6.857], [0.438, 4.011, 0.447], [3.957, 4.627, 3.36], [6.652, 10.429, 3.347], [8.76, 5.627, 1.59], [10.748, 6.952, 0.49], [7.659, 4.387, 7.2], [6.286, 2.864, 9.006], [8.771, 7.482, 4.169], [5.979, 3.604, 0.997], [5.164, 9.201, 0.988], [9.749, 2.553, 6.592], [7.774, 5.97, 9.887], [3.122, 3.943, 0.869], [10.629, 5.486, 8.827], [3.929, 1.516, 10.043], [1.954, 9.423, 10.794], [0.066, 2.425, 3.145], [9.418, 10.63, 3.928], [4.087, 9.426, 9.28], [0.931, 5.332, 3.268], [7.732, 1.489, 5.486], [4.762, 0.899, 1.757], [5.631, 5.703, 5.413], [9.49, 0.132, 0.238], [2.583, 6.333, 10.126], [5.854, 1.275, 7.051], [5.076, 6.561, 0.557], [0.086, 9.356, 1.823], [1.302, 1.267, 0.877], [8.806, 1.081, 8.432], [6.402, 10.246, 8.977], [0.833, 2.598, 8.476], [4.114, 3.137, 6.224], [6.301, 9.511, 6.035], [2.915, 10.028, 2.825], [8.368, 2.077, 2.298], [2.898, 7.11, 1.974], [0.728, 8.127, 8.596], [3.183, 6.829, 4.807], [8.984, 8.896, 9.358], [1.412, 3.506, 5.547], [4.029, 0.142, 5.15], [0.832, 0.465, 6.151], [7.038, 0.781, 0.154], [8.794, 3.248, 10.603], [10.238, 6.002, 6.193], [5.731, 2.838, 3.779], [1.009, 8.586, 4.805], [8.241, 8.618, 1.373], [4.886, 8.481, 3.732], [0.433, 10.672, 8.971]], "Zr": [[7.701, 2.364, 7.315], [10.652, 9.198, 10.525], [4.207, 2.796, 2.199], [5.083, 10.108, 7.364], [5.13, 0.007, 10.574], [9.578, 5.153, 10.575], [4.416, 2.397, 8.158], [4.529, 6.582, 3.104]]}}, "structure_relaxed_by_dft": {"cubic_cell_side_angstrom": 10.798, "positions_angstrom": {"Ga": [[7.004, 5.819, 8.193], [10.627, 1.178, 7.758], [10.69, 9.985, 5.153], [7.06, 2.625, 10.667], [4.859, 9.978, 2.649], [1.358, 3.568, 3.699], [1.641, 10.394, 1.627], [1.431, 6.422, 8.721], [4.886, 4.115, 4.886], [8.162, 10.564, 9.557]], "In": [[10.185, 2.155, 1.122], [1.984, 2.668, 10.213], [9.288, 2.168, 4.378], [9.612, 7.794, 7.586], [8.089, 5.803, 5.392], [2.56, 1.644, 5.614], [4.436, 4.997, 10.209], [7.04, 6.996, 0.93], [1.634, 5.625, 1.242], [8.225, 10.704, 1.975], [3.071, 9.022, 4.728], [3.553, 8.042, 0.162], [0.218, 4.172, 7.119], [7.885, 9.246, 4.848], [9.788, 7.511, 2.373], [4.088, 6.545, 6.72], [2.189, 9.808, 8.383], [1.154, 6.441, 5.088], [7.402, 4.123, 2.544], [5.883, 1.005, 4.799]], "O": [[3.292, 0.736, 7.59], [5.184, 5.99, 8.421], [2.761, 2.288, 3.516], [3.288, 3.868, 8.924], [8.46, 4.145, 4.287], [7.732, 7.085, 7.051], [9.411, 9.428, 6.353], [2.081, 5.896, 7.092], [6.443, 6.016, 2.777], [3.49, 8.692, 6.853], [0.431, 4.012, 0.428], [3.915, 4.623, 3.363], [6.642, 10.42, 3.351], [8.759, 5.635, 1.594], [10.737, 6.95, 0.479], [7.668, 4.386, 7.195], [6.275, 2.87, 8.992], [8.751, 7.478, 4.163], [5.946, 3.62, 0.972], [5.184, 9.173, 0.983], [9.734, 2.552, 6.574], [7.737, 5.96, 9.893], [3.112, 3.933, 0.871], [10.598, 5.506, 8.805], [3.931, 1.513, 10.026], [1.957, 9.42, 10.786], [0.066, 2.422, 3.126], [9.407, 10.624, 3.917], [4.085, 9.41, 9.271], [0.921, 5.334, 3.251], [7.724, 1.473, 5.483], [4.754, 0.891, 1.751], [5.636, 5.698, 5.434], [9.488, 0.132, 0.244], [2.595, 6.316, 10.119], [5.851, 1.266, 7.051], [5.051, 6.538, 0.615], [0.088, 9.335, 1.827], [1.307, 1.275, 0.872], [8.791, 1.089, 8.435], [6.397, 10.22, 8.969], [0.827, 2.612, 8.462], [4.116, 3.122, 6.202], [6.289, 9.457, 6.041], [2.92, 10.02, 2.834], [8.346, 2.075, 2.292], [2.871, 7.125, 1.974], [0.738, 8.128, 8.587], [3.185, 6.811, 4.801], [8.975, 8.862, 9.351], [1.415, 3.506, 5.536], [4.041, 0.133, 5.166], [0.834, 0.464, 6.143], [7.024, 0.774, 0.157], [8.787, 3.247, 10.583], [10.224, 6.003, 6.169], [5.732, 2.85, 3.748], [1.006, 8.567, 4.781], [8.236, 8.61, 1.384], [4.888, 8.45, 3.73], [0.427, 10.665, 8.962]], "Zr": [[7.688, 2.36, 7.312], [10.644, 9.185, 10.511], [4.2, 2.787, 2.189], [5.081, 10.091, 7.352], [5.124, 0.002, 10.566], [9.557, 5.165, 10.556], [4.405, 2.406, 8.141], [4.512, 6.57, 3.076]]}}, "run_times": ["melt and quench on the learned potential PET-MAD-S 1.6 (with VASP's single points, to correct its pressure), 6 runs (99 to 102 atoms): 2,902 to 4,766 s each on 16 vCPUs (AMD EPYC).", "r²SCAN+rVV10 relaxation in VASP, 6 runs (99 to 102 atoms): 2,574 to 8,181 s each on 16 vCPUs (AMD EPYC, Intel Xeon).", "r²SCAN response to a field in VASP, 4 runs (99 to 102 atoms): 1,965 to 3,353 s each on 16 vCPUs (AMD EPYC).", "r²SCAN+rVV10 force constants in VASP, 4 runs (99 to 102 atoms): 1,801 to 3,160 s each on 16 vCPUs (AMD EPYC).", "r²SCAN+rVV10 elastic constants in VASP, 6 runs (99 to 102 atoms): 2,610 to 3,713 s each on 16 vCPUs (AMD EPYC).", "HSE06 levels in VASP, 4 runs (99 to 102 atoms): 355 to 460 s each on 16 vCPUs (AMD EPYC).", "r²SCAN optical spectrum in VASP, 4 runs (99 to 102 atoms): 1,709 to 4,287 s each on 16 vCPUs (AMD EPYC, Intel Xeon)."]}